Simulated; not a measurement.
{"formula": "UPd2Ga", "space_group": "Pnma", "property": "altermagnetism and spin splitting", "method": {"name": "r²SCAN", "program": "dft", "known_error": "Its classing of a given order agreed with a second analysis for all 137 antiferromagnets in our tests, so it is as sure as the calculated order and structure."}, "notes": ["These values belong to the calculated collinear order, which may well not be the real one, and another order would have others.", "The values leave out spin–orbit coupling.", "The remaining notes are on the crystal's structure and ground state.", "A partly filled 5f shell has several states in r²SCAN, and a calculation can end in one that is up to 0.1 eV per atom above the lowest, with another gap and another ranking of the magnetic orders. In our tests, r²SCAN's volumes for metals with moments on uranium ran from 4% too small to 7% too large.", "The moments on uranium are the spins alone, without the orbital moment, which opposes the spin and is usually as large or larger. The real moments on uranium, and their order, may be quite different, and in many such metals they vanish.", "DFT can miss strong correlation in the 5f bands of uranium, so the real states at the Fermi level may be quite different.", "r²SCAN can give a metal moments that are too large, or that the real one lacks, and can choose the wrong order."], "caution": "The crystal's structure or ground state is in some doubt; see the notes after the results.", "values": {"is_altermagnet": false, "largest_spin_moment_within_a_sphere_μB": 2.46, "best_other_order_less_best_altermagnet_meV_per_magnetic_atom": -8.4}, "structure": {"cell": {"a": 7.459, "b": 7.079, "c": 5.701}, "sites": [["U", "4c", 0.0332, 0.25, 0.1493], ["Pd", "8d", 0.1817, 0.052, 0.5794], ["Ga", "4c", 0.3833, 0.25, 0.8443]], "relaxed_in": "r²SCAN", "starting_structure": "a calculated one from the Materials Project"}, "ground_state": {"method": "r²SCAN", "program": "dft", "energy_above_hull_meV_per_atom": 2, "magnetic_order": "antiferromagnetic"}, "notes_on_the_results": {"notes": ["In the calculated order, spins are parallel out to 3.90 Å, and opposed in half of the U–U pairs at 3.96 Å and in half at 5.36 Å. The real crystal's pattern can be another.", "It isn't an altermagnet, since a translation takes one spin's atoms to the other's, which makes the two spins' bands the same at every k-point. Of the orders that were searched, the best altermagnet lies 8.4 meV per U higher. That compares the best order of each sort on the structure and k-points of the search's rougher runs, and so leaves out what each gains by relaxing.", "The remaining notes are on the crystal's structure and ground state.", "In its magnetic order, a distortion shifts atoms by up to 0.02 Å, which is averaged out in the structure that is given.", "Spin–orbit coupling takes the ground state's density of states at the Fermi level from 0.56 to 0.72 per eV per atom. So large a change may come from a sharp peak, and is then unreliable."]}}